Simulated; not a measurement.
{"formula": "Fe3IrPt6", "space_group": "P2_1/m", "property": "Bader charges", "method": {"name": "r²SCAN, with Bader's analysis of the density", "program": "our DFT code", "known_error": "In our tests on over 100 crystals, our DFT code's and VASP's mean charges of an element differed by 0.01 e in the median, and by about 0.3 e at most, in perchlorates, where our DFT code's match a calculation with all the electrons."}, "notes": ["Sites are numbered by element in the order of the structure's list, and are given only where an element's atoms differ by 0.05 e or more.", "A Bader charge is not an oxidation state: in a salt it's usually smaller, and in an alloy it also counts how the atoms share the space.", "Our own script averages the atoms' charges, and gives any maximum of the density on a bond between two like atoms of a non-metal or metalloid to those atoms.", "Electrons between the atoms, as in an electride, count as an atom's unless the density has a maximum there.", "The values leave out spin–orbit coupling.", "The remaining notes are on the crystal's structure and ground state.", "r²SCAN puts the magnetic metals Cr, Fe and Co too low in energy beside many of their compounds, so one that has been made can seem unstable, most of all where that element is among its competing phases.", "The magnetic orders were compared without spin–orbit coupling, which is strong on Ir, and can change which is lowest.", "r²SCAN can give a metal moments that are too large, or that the real one lacks, and can choose the wrong order."], "structure": {"cell": {"a": 7.266, "b": 4.431, "c": 9.498, "beta": 108.97}, "sites": [["Fe", "2e", 0.0994, 0.25, 0.236], ["Fe", "2e", 0.2943, 0.25, 0.0315], ["Fe", "2e", 0.6984, 0.25, 0.6312], ["Ir", "2e", 0.904, 0.25, 0.4343], ["Pt", "2e", 0.0945, 0.25, 0.7314], ["Pt", "2e", 0.2999, 0.25, 0.5333], ["Pt", "2e", 0.4886, 0.25, 0.3278], ["Pt", "2e", 0.5036, 0.25, 0.8384], ["Pt", "2e", 0.7052, 0.25, 0.1353], ["Pt", "2e", 0.898, 0.25, 0.9294]], "relaxed_in": "r²SCAN", "starting_structure": "a guess, made by putting other elements into a known structure and scaling its cell"}, "values": {"mean_charges_e": {"Fe": 0.89, "Ir": -0.05, "Pt": -0.44}, "charges_of_unlike_sites_e": {"Fe1": 0.84, "Fe2": 0.96, "Fe3": 0.88, "Pt1": -0.41, "Pt2": -0.41, "Pt3": -0.49, "Pt4": -0.34, "Pt5": -0.35, "Pt6": -0.62}, "mean_basin_volumes_Å3": {"Fe": 9.9, "Ir": 15.2, "Pt": 16.6}}, "ground_state": {"method": "r²SCAN", "program": "our DFT code", "energy_above_hull_meV_per_atom": 85, "magnetic_order": "ferromagnetic"}, "run_times": {"this_property": ["Our DFT code, r²SCAN single point with Bader charges (20 atoms, 336 k-points, spin-polarised): 3.8 min on 16 vCPUs (Intel Xeon)."]}}